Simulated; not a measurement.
{"formula": "CdSbO2I", "space_group": "P2_1/m", "property": "electric field gradients and quadrupole couplings", "method": {"name": "r²SCAN", "program": "dft", "known_error": "In our tests on 74 crystals, 83 quadrupole couplings of various elements lay typically 10% from the measured ones, and within 25% four times in five, though small ones can be far off."}, "notes": ["The gradients are for atoms at rest. Vzz is the tensor's principal value of largest size. A coupling is the size of eQVzz/h, for the isotope's tabulated quadrupole moment Q (Stone, IAEA, INDC(NDS)-0833, 2021). A site's number counts its element's sites in the structure's order.", "Spin–orbit coupling is left out, which can move the gradients at and beside Sb and I. In our tests it moved some heavy elements' by next to nothing, and Bi's in Bi₂Se₃ by over half.", "The remaining notes are on the crystal's structure and ground state.", "The gap of an oxide of Zn, Cd, In or tetravalent Sn in r²SCAN is often half the real one."], "values": {"sites": {"Cd": {"Vzz_1e21_V_per_m2": -7.65, "asymmetry": 0.62}, "Sb": {"Vzz_1e21_V_per_m2": -30.0, "asymmetry": 0.47, "isotope": "121Sb", "quadrupole_coupling_size_MHz": 393, "highest_NQR_line_MHz": 113}, "O1": {"Vzz_1e21_V_per_m2": -5.17, "asymmetry": 0.18, "isotope": "17O", "quadrupole_coupling_size_MHz": 3.2, "highest_NQR_line_MHz": 0.954}, "O2": {"Vzz_1e21_V_per_m2": 4.91, "asymmetry": 0.57, "isotope": "17O", "quadrupole_coupling_size_MHz": 3.04, "highest_NQR_line_MHz": 0.863}, "I": {"Vzz_1e21_V_per_m2": 22.1, "asymmetry": 0.2, "Vzz_axis": "at 26° to its shortest bond (to Cd)", "isotope": "127I", "quadrupole_coupling_size_MHz": 368, "highest_NQR_line_MHz": 109}}}, "structure": {"cell": {"a": 6.965, "b": 4.032, "c": 7.73, "beta": 104.08}, "sites": [["Cd", "2e", 0.1733, 0.25, 0.4324], ["Sb", "2e", 0.1432, 0.25, 0.9017], ["O", "2e", 0.9706, 0.25, 0.0883], ["O", "2e", 0.9746, 0.25, 0.6506], ["I", "2e", 0.5451, 0.25, 0.2969]], "relaxed_in": "r²SCAN", "starting_structure": "a calculated one, made by putting other elements into a structure from the Materials Project or the Crystallography Open Database and relaxing it with the learned potential PET-OMat"}, "ground_state": {"method": "r²SCAN", "program": "dft", "energy_above_hull_meV_per_atom": 15, "magnetic_order": "none"}, "notes_on_the_results": {"notes": ["By Löwdin's projections, I's p orbital along the axis of Vzz holds 1.78 electrons, and the two across it 1.87 each on average. These counts move charge from anions to cations, so they compare only between sites with like neighbours, and to about 0.03 electron. In our tests an imbalance of under 0.2 electron followed the gradient poorly."]}, "run_times": {"this_property": ["r²SCAN single point with electric field gradients (10 atoms, 180 k-points): 15 s on 4 vCPUs (Intel Xeon).", "r²SCAN single point (10 atoms, 180 k-points): 22 s on 4 vCPUs (Intel Xeon).", "Together these used 2.5 vCPU-minutes."]}}